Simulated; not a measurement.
{"formula": "CrTa2SeS5", "space_group": "Cm", "property": "one free layer's structure and bands, and the energy to peel it off the crystal", "method": {"name": "r²SCAN+rVV10", "program": "dft", "known_error": "Layers with moments or a Hubbard U are all but untested against measurement, and in our tests of r²SCAN+rVV10 on others its exfoliation energies lay within the wide scatter of measurements for three crystals and 35% under the one measurement for a fourth, and of gapless layers only graphene has been compared, whose work function it put 0.3 eV too low."}, "notes": ["The layer is polar, so its work functions are for its lower face and then its upper one, by the heights in its structure.", "The layer's values leave out spin–orbit coupling.", "The free layer keeps the order of spins that it has within the crystal, and no other was tried.", "r²SCAN can give a metal moments that the real one lacks, so the layer's may be false, and so may the bands that it has with them.", "The shortest contact between the crystal's layers is Se–S.", "The layer was relaxed with about 14 Å of vacuum between its images, keeping its symmetry, and wasn't tested for distortions or unstable vibrations. Its cell is converged to about 0.3% by its stress, with any steps made between relaxations in fixed cells.", "The space group and the ground state are the bulk crystal's, as are the sizes of the errors in the later notes, though their warnings about the method hold for the layer too.", "The remaining notes are on the crystal's structure and ground state.", "Without a U, r²SCAN+rVV10 can turn an insulating sulfide or selenide with moments into a metal, as r²SCAN did GaV₄S₈ in our tests, though most such metals had no gap in HSE06 either.", "r²SCAN+rVV10 can give a metal moments that are too large, or that the real one lacks, and can choose the wrong order."], "caution": "Some of these results are doubtful; see the notes after them.", "values": {"exfoliation_energy_meV_per_Å2": 21.3, "exfoliation_energy_meV_per_atom": 67, "exfoliation_energy_from_a_better_stacking_meV_per_Å2": 21.6, "layer_band_gap_eV": 0.0, "layer_states_at_fermi_level_per_eV_per_atom": 0.41, "layer_gap_of_one_spin_eV": 1.59, "layer_work_function_eV": [5.79, 5.66], "layer_step_in_vacuum_level_eV": 0.14, "layer_magnetic_order": "ferromagnetic", "layer_net_moment_μB_per_formula_unit": 2.0, "layer_thickness_between_outermost_nuclei_Å": 3.21, "layer_strain_when_freed_percent": 0.0, "layer_spacing_in_the_crystal_Å": 6.2, "shortest_contact_between_layers_Å": 3.54}, "structure": {"free_layer": {"layer_group_in_its_standard_setting": "cm11", "cell": {"a": 5.717, "b": 5.717, "gamma": 119.81}, "columns": ["element", "x", "y", "height_Å", "moment_within_its_sphere_μB"], "atoms": [["Cr", 0.9991, 0.9991, -0.078, 2.16], ["Ta", 0.3242, 0.6612, -0.086, -0.01], ["Ta", 0.6612, 0.3242, -0.086, -0.01], ["Se", 0.6693, 0.6693, 1.607, -0.06], ["S", 0.3212, 0.9953, -1.607, -0.04], ["S", 0.9953, 0.3212, -1.607, -0.04], ["S", 0.67, 0.67, -1.551, -0.04], ["S", 0.3206, 0.9945, 1.436, -0.05], ["S", 0.9945, 0.3206, 1.436, -0.05]], "relaxed_in": "r²SCAN+rVV10"}, "bulk_crystal": {"cell": {"a": 5.733, "b": 9.892, "c": 6.466, "beta": 106.59}, "sites": [["Cr", "2a", 0, 0, 0], ["Ta", "4b", 0.0068, 0.3314, -0.0002], ["Se", "2a", 0.2432, 0, 0.7288], ["S", "2a", 0.4066, 0, 0.2376], ["S", "4b", 0.2625, 0.3369, 0.7543], ["S", "4b", 0.4198, 0.3364, 0.2457]], "relaxed_in": "r²SCAN+rVV10", "starting_structure": "a calculated one, made by putting other elements into a structure from the Materials Project or the Crystallography Open Database and relaxing it with the learned potential PET-OMat"}}, "ground_state": {"method": "r²SCAN+rVV10", "program": "dft", "energy_above_hull_meV_per_atom": 72, "magnetic_order": "ferromagnetic", "kind_of_order_is_decided_in_this_method": false}, "notes_on_the_results": {"notes": ["By an estimate from runs of rigid layers, the crystal would gain 0.4 meV/Å² by sliding its layers to another stacking.", "The layer is a half-metal, whose Fermi level lies in the gap of one spin.", "The remaining notes are on the crystal's structure and ground state.", "The magnetic order is undecided, since the lowest states are too close to rank with confidence."]}, "run_times": {"this_property": ["r²SCAN+rVV10 single point, 9 runs (9 atoms, spin-polarised): from 21 s (100 k-points, cell with vacuum) to 88 s (1,100 k-points) on 16 vCPUs (AMD EPYC), summing to 8.7 min.", "r²SCAN+rVV10 relaxation in a fixed cell, 3 runs (9 atoms, 100 k-points, spin-polarised, cell with vacuum): from 27 s (5 steps) to 34 s (6 steps) on 16 vCPUs (AMD EPYC), summing to 89 s.", "r²SCAN+rVV10 single point with band energies, 2 runs (9 atoms, 100 k-points, spin-polarised, cell with vacuum): 26 s (bands at 30 k-points) and 56 s (bands at 138 k-points) on 16 vCPUs (AMD EPYC).", "Together these used 3.1 vCPU-hours."]}}